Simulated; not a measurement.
{"formula": "Hf2VGe2", "space_group": "P4/mbm", "property": "electric field gradients and quadrupole couplings", "method": {"name": "r²SCAN", "program": "dft", "known_error": "In our tests on 74 crystals, none a known magnet or with a U, 83 quadrupole couplings lay typically 10% from the measured ones, but small ones can be far off, and in four salts with nearly degenerate d orbitals Fe's Mössbauer splittings were mostly 1.6 to 3 times too large."}, "notes": ["The gradients are for atoms at rest. Vzz is the tensor's principal value of largest size. A coupling is the size of eQVzz/h, for the isotope's tabulated quadrupole moment Q (Stone, IAEA, INDC(NDS)-0833, 2021).", "Spin–orbit coupling is left out, which can move the gradients at and beside Hf. In our tests it moved some heavy elements' by next to nothing, and Bi's in Bi₂Se₃ by over half.", "The gradients are those of the magnetic state, whose order, uneven filling of the orbitals or slight distortion can give a site a gradient or an asymmetry that the structure's symmetry forbids. Where it makes a site's atoms differ, the largest is given. An NQR line leaves out the hyperfine field of that order, which would split it.", "The remaining notes are on the crystal's structure and ground state.", "r²SCAN can give a metal moments that are too large, or that the real one lacks, and can choose the wrong order."], "caution": "Some of these results are doubtful; see the notes after them.", "values": {"sites": {"Hf": {"Vzz_1e21_V_per_m2": 5.22, "asymmetry": 0.08, "isotope": "177Hf", "quadrupole_coupling_size_MHz": 425, "highest_NQR_line_MHz": 91.1}, "V": {"Vzz_1e21_V_per_m2": -0.71, "asymmetry": 0.74, "Vzz_axis": "at right angles to c", "isotope": "51V", "quadrupole_coupling_size_MHz": 0.889, "highest_NQR_line_MHz": 0.179}, "Ge": {"Vzz_1e21_V_per_m2": 7.59, "asymmetry": 0.21, "isotope": "73Ge", "quadrupole_coupling_size_MHz": 36.0, "highest_NQR_line_MHz": 5.97}}}, "structure": {"cell": {"a": 6.745, "c": 3.808}, "sites": [["Hf", "4g", 0.1717, 0.6717, 0], ["V", "2b", 0, 0, 0.5], ["Ge", "4h", 0.3661, 0.8661, 0.5]], "relaxed_in": "r²SCAN", "starting_structure": "a calculated one from the Alexandria database"}, "ground_state": {"method": "r²SCAN", "program": "dft", "energy_above_hull_meV_per_atom": 47, "magnetic_order": "antiferromagnetic"}, "notes_on_the_results": {"notes": ["By Löwdin's projections, V's d orbitals hold 3.89 electrons, and dxy + dx²−y² − (dxz + dyz)/2 − dz² is −0.07, with z along the axis of Vzz. These counts move charge from anions to cations, so they compare only between sites with like neighbours, and to about 0.03 electron. A positive imbalance makes Vzz more positive, but uneven p orbitals, which aren't counted, often outweigh it.", "At Hf and Ge, a coarser mesh of k-points may change the gradient by up to a quarter, or by 0.04 × 10²¹ V/m² where it is small."]}, "run_times": {"this_property": ["r²SCAN single point with electric field gradients, 2 runs (20 atoms, spin-polarised): 60 s (256 k-points) and 2.5 min (640 k-points) on 16 vCPUs (AMD EPYC).", "r²SCAN single point (20 atoms, 256 k-points, spin-polarised): 88 s on 16 vCPUs (AMD EPYC).", "Together these used 80 vCPU-minutes."]}}